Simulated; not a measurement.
{"formula": "KVBr3", "space_group": "P6_3/mmc", "property": "orbital make-up of the electronic states", "method": {"name": "r²SCAN+U+rVV10 (U = 1 eV on V), with Löwdin's projections of the states", "program": "our DFT code", "known_error": "In our tests on eleven compounds of Cr to Ni, VASP's U, which acts on other orbitals than our DFT code's, gave the d states 1 to 9 points more of the valence edge, in one made the lowest empty state another band's, and moved the d states' centre up by up to 0.4 eV and the anion's p down by up to 0.6 in the five where those were compared, while another choice of orbitals often changes a share by 10 to 60% of itself."}, "notes": ["Our DFT code projects the states on free atoms' orbitals, made orthogonal by Löwdin's method, and our own script averages over energy, so counts and shares are approximate.", "A shell's centre is the mean energy of the middle 80% of its filled states, over all its element's atoms, and its marks are the means around their 10% and 90% points. Its count includes its share of the bonds, so a formally empty shell has one too.", "Energies are from the valence-band top, and states are counted down to −17 eV. A shell may have gaps between its marks, so its centre is a mean and needn't be a level. Weight in a distant band can pull a mark far out, and the centre too.", "The U lowers the filled states of the shell that it acts on and raises the empty ones, so these figures depend on its size.", "The shares of the highest filled and the lowest empty state are means over any states that are degenerate with them. Those within 0.3 eV can differ, since a flatter band nearby can outweigh that state.", "The rest of the states lies in shells that aren't named, such as most elements' outer s, or in no orbital, as between the atoms. Most metals' empty p shells aren't projected on, so their neighbours' counts and shares take in part of that weight.", "These states are calculated without spin–orbit coupling, which would split Br 4p.", "The remaining notes are on the crystal's structure and ground state.", "In our tests on five chlorides and bromides, the gap in r²SCAN with a U was up to 1.5 eV too narrow.", "r²SCAN+U+rVV10 can choose the wrong magnetic order, or give one to a crystal that really has none."], "caution": "The crystal's structure or ground state is in some doubt; see the notes after the results.", "values": {"filled_shells": {"K 3p": {"electrons_per_atom": 6.0, "centre_eV": -13.9, "lower_mark_eV": -14.0, "upper_mark_eV": -13.9}, "V 3d": {"electrons_per_atom": 3.7, "centre_eV": -0.93, "lower_mark_eV": -3.8, "upper_mark_eV": -0.1}, "Br 4p": {"electrons_per_atom": 5.6, "centre_eV": -3.0, "lower_mark_eV": -4.3, "upper_mark_eV": -1.8}}, "shares_within_0.3_eV_of_the_valence_band_top_percent": {"V 3d": 83, "Br 4p": 15, "the rest": 1}, "shares_within_0.3_eV_of_the_conduction_band_bottom_percent": {"V 3d": 79, "Br 4p": 13, "the rest": 8}, "shares_of_the_highest_filled_state_percent": {"V 3d": 82, "Br 4p": 17}, "shares_of_the_lowest_empty_state_percent": {"V 3d": 78, "Br 4p": 11, "the rest": 12}}, "structure": {"cell": {"a": 7.314, "c": 6.231}, "sites": [["K", "2c", "1/3", "2/3", 0.25], ["V", "2a", 0, 0, 0], ["Br", "6h", 0.8328, 0.6656, 0.25]], "relaxed_in": "r²SCAN+U+rVV10 (U = 1 eV on V)", "starting_structure": "a guess, made by putting other elements into another crystal's structure, and relaxing or resizing it with learned potentials"}, "ground_state": {"method": "r²SCAN+U+rVV10", "program": "our DFT code", "energy_above_hull_meV_per_atom": 19, "magnetic_order": "antiferromagnetic"}, "notes_on_the_results": {"notes": ["The highest energy at which K 3p holds most of the states is −13.87 eV, and the next band begins 8.50 eV above that.", "The remaining notes are on the crystal's structure and ground state.", "The crystal lies 19 meV per atom above another structure of this formula, one built by analogy with a form of KMnBr₃, in space group Pnma."]}, "run_times": {"this_property": ["Our DFT code, r²SCAN+U+rVV10 single point with density of states (20 atoms, 48 k-points, 360-point k-mesh for the density of states, spin-polarised): 1.7 min on 16 vCPUs (Intel Xeon)."]}}